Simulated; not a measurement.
{"formula": "Rb3CeF8", "space_group": "I4/mmm", "property": "magnetic ground state among collinear orders", "method": {"name": "r²SCAN", "program": "dft", "known_error": "On oxides and halides that come out as metals without a U in our tests, it told rightly whether a magnet has a net moment or is an antiferromagnet in 25 of 44, and gave moments to 32 of 38 that have no magnetic order. Its competing phases and elements may have used any of our builds. Put on one zero, their energies agreed within 0.13 meV per atom in nine of ten, but about one magnetic run in fifty ended in another state."}, "notes": ["The moments are spins alone, and a site's is that within a sphere whose radius is about 0.4 of its atom's shortest bond.", "r²SCAN leaves the 4f electron of trivalent Ce at the Fermi level, which can make an insulator a metal. A partly filled 4f shell has several states in r²SCAN, and a calculation can end in one that is up to 0.1 eV per atom above the lowest.", "Without a U, r²SCAN can turn an insulating oxide or halide with moments into a metal.", "r²SCAN can give a metal moments that are too large, or that the real one lacks, and can choose the wrong order."], "caution": "Some of these results are doubtful; see the notes after them.", "values": {"magnetic_order": "ferromagnetic", "kind_of_order_is_decided_in_this_method": false, "net_moment_μB_per_formula_unit": 1.0, "magnetisation_T": 0.049, "site_moments_μB": {"Ce": -0.04, "F": 0.13}, "spin_polarisation_at_fermi_level_percent": -100, "whole_band_gap_of_the_insulating_spin_eV": 3.36, "list_of_orders": [{"order": "parallel spins", "energy_meV_per_magnetic_atom": 0}, {"order": "no moments", "energy_meV_per_magnetic_atom": 13.8}]}, "structure": {"cell": {"a": 6.181, "c": 12.467}, "sites": [["Rb", "2a", 0, 0, 0], ["Rb", "4d", 0, 0.5, 0.25], ["Ce", "2b", 0, 0, 0.5], ["F", "16m", 0.2103, 0.2103, 0.3931]], "relaxed_in": "r²SCAN", "starting_structure": "a calculated one from the Alexandria database"}, "ground_state": {"method": "r²SCAN", "program": "dft", "energy_above_hull_meV_per_atom": 66}, "notes_on_the_results": {"notes": ["A rougher run with slight opposed spins ended close enough in energy to parallel spins that those may not be the lowest, so the kind of order isn't decided.", "By their coarse meshes of k-points, the list's energies can be several meV off.", "The polarisation is averaged over about 0.1 eV, and is negative since it favours the minority spin.", "This is the lowest state found from seven collinear starts. The list's distances and energies, per F, are from rougher runs with fewer k-points, on the structure relaxed from parallel spins. With the two compared states relaxed and with the full k-points, the best other state lies 13.3 meV per F higher. One rougher run, whose opposed spins are slight within the atomic spheres, ended 5.2 meV per F above parallel spins, and isn't counted among the other states. So parallel spins may lead by less or not at all.", "The ground state's Fermi level lies about 0.1 eV below a gap of about 3.0 eV, with 1 hole between them for every 12 atoms. It is a half-metal, with its gap in the majority spin."]}}